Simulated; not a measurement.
{"material": "amorphous SiO₂/largely crystalline HfO₂ with an oxide layer of 75% Ta and 25% Sr", "family": "dipole layers between amorphous silica and largely crystalline hafnia", "design": {"dopant": "Ta", "codopant": "Sr", "share": 25}, "added_cations_1e14_per_cm2": {"Sr": 1.81, "Ta": 5.44}, "method": "Learned potentials made this structure. NEP89 quenched the two films, and PET-MAD relaxed them, and then, with every mass set to 25 u, melted the middle of the stack at 5000 K, held it at 3200 K for 4.5 ps, cooled it to 1400 K in 9 ps and then to 100 K, and relaxed it. r²SCAN at 500 eV (PAW, Γ point, dipole correction) then relaxed it for up to 12 steps, towards 0.12 eV/Å. Atoms tagged 0 stayed where the potentials put them, and those tagged 2 moved as one body. The undoped stacks' and crystalline oxides' values were calculated beforehand in the DFT code, with the same PAW files. A threshold shift is the vacuum step of a blank, which is the same stack with a layer of HfO₂, less this stack's.", "check_against_measurements": "This method missed its check: for six elements, differences between mean shifts were 0.32 V off, where 0.25 was allowed and predicting no change gives 0.44. That supports a large change's direction, and not its size. The other quantities are unchecked. Measured with Sr alone, in other stacks: the most negative of five caps of unknown dose (Kirsch et al., Applied Physics Letters, 2008), whose shifts were 0.25 to 0.6 V in size (Sivasubramani et al., VLSI Symposium 2007).", "limits": "There is no silicon channel, gate metal or fixed charge, and the layer was put at the interface by hand. The potentials have no explicit long-range electrostatics. PET-MAD's energies favour large dipoles more than r²SCAN's do, so it probably exaggerates differences between layers. The slab's free faces can set its gap. The melt's height is fixed by an assumed volume for each oxide, which the added thickness mostly repeats.", "note": "This is one small glass. Its step scatters from glass to glass by 0.6 to 1.2 V, depending on the layer, so only the mean of many is a prediction. A state's shares are as the DFT code divides it among the atoms, and another division would give other shares.", "zero_of_the_shifts": "The blank only adds HfO₂ to HfO₂, which should shift nothing, yet its vacuum step lies 0.26 ± 0.05 V from that of the stack with no layer, for an unknown cause. So the zero of these shifts is unsure by about that much, and those from the blank were mostly more negative than the measured ones.", "threshold_shift_of_all_cells_V": {"mean": -0.465, "standard_error": 0.065, "cells": 127, "mean_from_the_stack_with_no_layer": -0.205}, "r2SCAN": {"vacuum_step_hafnia_less_silica_eV": -0.834, "slab_gap_eV": 3.491, "highest_filled_state_shares": {"O": 0.93, "Si": 0.0, "Hf": 0.06, "Ta": 0.0, "Sr": 0.0}, "lowest_empty_state_shares": {"O": 0.35, "Si": 0.01, "Hf": 0.02, "Ta": 0.61, "Sr": 0.01}, "threshold_shift_V": -0.811, "largest_force_left_eV_per_angstrom": 0.294, "dopants": {"Sr": {"effective_coordination_number": 5.1, "oxygen_bond_angstrom": 2.563, "share_of_its_oxygens_on_Si": 0.1, "share_of_its_oxygens_on_Hf": 0.5}, "Ta": {"effective_coordination_number": 5.02, "oxygen_bond_angstrom": 1.938, "share_of_its_oxygens_on_Si": 0.12, "share_of_its_oxygens_on_Hf": 0.54}}, "Si_O_Si_bridges": 46, "oxygens_on_one_Si": 4, "O_O_bonds": 0}, "structure_from_the_learned_potentials": {"cell_angstrom": [10.5, 10.5, 29.0], "elements": "O Si Si O O Si Si O O Si O O Si O O O O O Si O O O O O O O O O Si O O Si O O O Si Si O O O Si O O O Si O O Si O O Si Si Si O Si O O O O Si O O Si Si Si O Si Si O O O O O O Hf O Hf Hf O O O O Hf Hf O Hf O O O O O O Hf Hf O O Hf Hf O O Hf O O Hf Hf O O O O Hf Hf O O Hf O O Hf O O O O O Hf O O Hf O Hf O Hf O O O O Hf O O O Hf O O O O Hf Ta O O Sr Ta O O O Ta O O O Ta O O O O O Ta Ta Sr O O O O", "tags": "0111010000010110100011110101010100000000111101111010001110010101110110011122112221212211122212112211221222211112112111221212121112222212112211211111111111111111111111111", "positions_angstrom": [[0.079, 10.281, 7.405], [8.865, 3.48, 12.278], [7.285, 5.664, 10.541], [3.62, 3.58, 11.479], [1.404, 2.57, 7.201], [7.285, 3.51, 8.757], [5.028, 10.358, 6.77], [2.867, 2.865, 5.091], [10.083, 4.404, 7.425], [9.795, 4.608, 5.814], [2.537, 8.238, 8.174], [9.224, 3.838, 13.772], [1.362, 2.436, 5.58], [3.264, 6.06, 11.918], [6.638, 0.476, 10.443], [9.0, 10.304, 5.246], [8.037, 7.112, 10.393], [5.268, 10.115, 8.349], [1.043, 3.939, 8.001], [8.203, 4.44, 5.462], [0.108, 8.452, 9.849], [5.777, 5.545, 11.226], [10.175, 2.878, 11.535], [1.719, 6.666, 9.999], [4.459, 1.349, 6.466], [1.635, 9.363, 18.296], [0.972, 0.906, 5.19], [4.628, 9.534, 11.07], [0.024, 10.211, 5.768], [5.369, 1.931, 12.248], [4.045, 9.175, 6.236], [6.621, 1.903, 11.204], [6.815, 3.069, 7.245], [0.403, 8.743, 5.246], [2.076, 5.134, 7.606], [9.358, 0.05, 8.458], [3.682, 5.298, 7.828], [0.218, 3.483, 5.053], [10.279, 6.094, 5.364], [7.656, 1.917, 5.127], [4.211, 5.084, 10.992], [2.409, 8.643, 11.826], [8.251, 4.737, 11.452], [0.816, 2.264, 15.308], [0.621, 7.326, 5.987], [6.349, 2.953, 9.978], [7.852, 2.216, 12.16], [5.153, 0.038, 9.901], [8.464, 9.391, 9.163], [2.228, 7.192, 5.776], [2.027, 7.086, 11.556], [4.264, 2.882, 5.937], [7.805, 0.562, 5.991], [8.265, 0.832, 7.536], [10.106, 2.536, 9.959], [4.14, 1.344, 9.988], [7.195, 5.119, 8.997], [6.435, 10.212, 5.987], [4.238, 3.925, 7.195], [3.552, 9.696, 12.33], [4.31, 6.599, 7.075], [3.997, 5.252, 9.407], [3.308, 7.849, 6.785], [3.922, 1.961, 11.485], [1.151, 7.697, 8.863], [0.888, 3.442, 9.506], [7.058, 3.302, 5.675], [9.035, 8.4, 10.307], [7.128, 5.388, 18.021], [5.545, 3.432, 5.058], [0.199, 7.421, 7.571], [8.761, 3.033, 9.213], [9.867, 7.39, 20.145], [7.028, 7.385, 19.527], [4.22, 3.777, 22.421], [0.338, 3.78, 23.896], [5.767, 9.035, 19.747], [4.319, 8.951, 15.846], [5.635, 5.532, 21.938], [3.105, 5.527, 22.133], [2.779, 0.276, 23.944], [8.528, 8.957, 14.503], [6.883, 2.026, 23.522], [0.509, 5.434, 19.931], [8.357, 5.527, 22.134], [6.884, 9.025, 23.522], [10.464, 7.88, 17.247], [4.461, 4.246, 15.612], [1.782, 0.279, 20.244], [8.029, 7.275, 23.945], [5.588, 3.78, 23.893], [5.632, 2.03, 21.936], [3.211, 3.616, 18.524], [1.634, 9.024, 23.523], [8.212, 1.267, 15.516], [9.686, 3.712, 20.285], [1.634, 5.526, 23.524], [4.221, 7.277, 22.423], [5.24, 7.142, 15.823], [9.85, 5.454, 18.274], [1.634, 2.026, 23.522], [0.338, 0.28, 23.895], [4.506, 1.974, 18.193], [9.471, 3.777, 22.422], [9.47, 7.278, 22.422], [0.337, 7.281, 23.898], [0.383, 2.03, 21.938], [6.852, 0.193, 19.815], [9.745, 0.259, 20.229], [8.54, 7.128, 18.144], [5.76, 5.579, 19.794], [3.106, 9.026, 22.134], [1.722, 3.782, 19.928], [8.392, 3.746, 18.594], [8.029, 0.275, 23.944], [2.487, 7.695, 16.198], [0.409, 9.244, 19.899], [4.429, 3.821, 20.247], [2.779, 7.274, 23.946], [3.106, 2.028, 22.132], [6.99, 3.826, 20.084], [8.356, 9.027, 22.133], [3.168, 0.247, 18.629], [2.78, 3.776, 23.947], [1.857, 6.436, 18.988], [9.47, 0.278, 22.42], [4.386, 0.235, 20.263], [5.966, 1.966, 19.712], [8.011, 9.04, 17.612], [4.219, 0.277, 22.421], [5.587, 0.281, 23.894], [0.385, 5.531, 21.939], [8.356, 2.028, 22.132], [5.587, 7.28, 23.897], [1.328, 6.269, 17.067], [0.384, 9.03, 21.938], [0.714, 6.862, 12.477], [6.088, 10.076, 15.738], [6.884, 5.526, 23.523], [5.634, 9.03, 21.939], [4.61, 7.256, 20.332], [4.639, 5.199, 18.091], [8.03, 3.776, 23.946], [0.638, 1.972, 19.839], [8.87, 5.26, 15.135], [0.63, 8.787, 14.521], [10.094, 10.456, 16.482], [5.949, 2.172, 15.871], [7.959, 9.893, 15.957], [6.976, 4.569, 15.306], [2.019, 1.894, 18.295], [9.9, 2.175, 18.222], [9.845, 7.965, 13.362], [3.04, 0.82, 12.276], [9.188, 8.895, 11.855], [10.093, 0.957, 9.61], [1.124, 9.24, 16.346], [2.156, 4.463, 17.019], [0.258, 5.617, 15.397], [8.255, 6.683, 16.206], [2.765, 10.297, 16.277], [8.776, 6.483, 13.597], [9.867, 1.984, 16.306], [5.645, 5.427, 16.387], [2.104, 4.088, 14.58], [9.055, 3.728, 16.46], [4.043, 9.33, 13.824], [4.632, 9.296, 17.995], [7.113, 2.343, 18.019]]}, "structure_after_r2SCAN": {"cell_angstrom": [10.5, 10.5, 29.0], "elements": "O Si Si O O Si Si O O Si O O Si O O O O O Si O O O O O O O O O Si O O Si O O O Si Si O O O Si O O O Si O O Si O O Si Si Si O Si O O O O Si O O Si Si Si O Si Si O O O O O O Hf O Hf Hf O O O O Hf Hf O Hf O O O O O O Hf Hf O O Hf Hf O O Hf O O Hf Hf O O O O Hf Hf O O Hf O O Hf O O O O O Hf O O Hf O Hf O Hf O O O O Hf O O O Hf O O O O Hf Ta O O Sr Ta O O O Ta O O O Ta O O O O O Ta Ta Sr O O O O", "tags": "0111010000010110100011110101010100000000111101111010001110010101110110011122112221212211122212112211221222211112112111221212121112222212112211211111111111111111111111111", "positions_angstrom": [[0.079, 10.281, 7.405], [8.775, 3.55, 12.257], [7.244, 5.722, 10.49], [3.553, 3.695, 11.377], [1.404, 2.57, 7.201], [7.261, 3.535, 8.756], [5.028, 10.358, 6.77], [2.867, 2.865, 5.091], [10.083, 4.404, 7.425], [9.795, 4.608, 5.814], [2.537, 8.238, 8.174], [9.09, 4.044, 13.733], [1.362, 2.436, 5.58], [3.22, 6.178, 11.881], [6.555, 0.502, 10.496], [9.0, 10.304, 5.246], [8.019, 7.142, 10.306], [5.268, 10.115, 8.349], [1.043, 3.939, 8.001], [8.203, 4.44, 5.462], [0.095, 8.525, 9.776], [5.748, 5.628, 11.207], [10.086, 2.909, 11.542], [1.607, 6.64, 9.98], [4.459, 1.349, 6.466], [1.297, 9.849, 17.979], [0.972, 0.906, 5.19], [4.437, 9.622, 10.953], [0.024, 10.211, 5.768], [5.22, 2.002, 12.199], [4.045, 9.175, 6.236], [6.531, 1.948, 11.221], [6.815, 3.069, 7.245], [0.403, 8.743, 5.246], [2.076, 5.134, 7.606], [9.358, 0.05, 8.458], [3.682, 5.298, 7.828], [0.218, 3.483, 5.053], [10.279, 6.094, 5.364], [7.656, 1.917, 5.127], [4.178, 5.196, 10.973], [2.212, 8.723, 11.641], [8.208, 4.756, 11.346], [0.545, 2.653, 15.08], [0.621, 7.326, 5.987], [6.324, 2.979, 9.97], [7.737, 2.298, 12.194], [5.092, 0.116, 9.862], [8.429, 9.424, 9.158], [2.228, 7.192, 5.776], [1.918, 7.134, 11.518], [4.264, 2.882, 5.937], [7.805, 0.562, 5.991], [8.265, 0.832, 7.536], [10.066, 2.555, 9.962], [4.137, 1.466, 9.867], [7.131, 5.144, 8.955], [6.435, 10.212, 5.987], [4.238, 3.925, 7.195], [3.297, 9.839, 12.128], [4.31, 6.599, 7.075], [3.994, 5.352, 9.39], [3.308, 7.849, 6.785], [3.812, 2.076, 11.35], [1.139, 7.716, 8.851], [0.866, 3.442, 9.508], [7.058, 3.302, 5.675], [9.028, 8.418, 10.272], [6.646, 5.802, 17.699], [5.545, 3.432, 5.058], [0.199, 7.421, 7.571], [8.74, 3.058, 9.19], [9.405, 7.872, 19.819], [6.603, 7.847, 19.191], [3.792, 4.252, 22.072], [-0.089, 4.255, 23.546], [5.382, 9.516, 19.435], [3.977, 9.323, 15.635], [5.208, 6.007, 21.589], [2.678, 6.002, 21.784], [2.352, 0.751, 23.594], [8.38, 9.172, 14.326], [6.456, 2.502, 23.172], [0.073, 5.91, 19.594], [7.93, 6.003, 21.784], [6.457, 9.501, 23.172], [10.025, 8.458, 17.0], [4.008, 4.556, 15.43], [1.364, 0.769, 19.901], [7.602, 7.751, 23.596], [5.161, 4.255, 23.544], [5.205, 2.505, 21.586], [2.762, 4.103, 18.132], [1.207, 9.5, 23.174], [7.818, 1.684, 15.155], [9.267, 4.17, 19.93], [1.207, 6.001, 23.174], [3.794, 7.753, 22.073], [4.787, 7.474, 15.532], [9.41, 5.966, 17.947], [1.207, 2.502, 23.172], [-0.089, 0.755, 23.545], [4.082, 2.449, 17.848], [9.044, 4.252, 22.072], [9.043, 7.754, 22.072], [-0.09, 7.757, 23.548], [-0.044, 2.506, 21.588], [6.444, 0.684, 19.486], [9.341, 0.716, 19.86], [8.124, 7.638, 17.847], [5.309, 6.044, 19.468], [2.679, 9.501, 21.784], [1.286, 4.276, 19.527], [7.962, 4.195, 18.265], [7.602, 0.751, 23.595], [2.117, 8.184, 15.992], [0.005, 9.705, 19.544], [3.985, 4.285, 19.878], [2.352, 7.749, 23.596], [2.678, 2.504, 21.783], [6.57, 4.283, 19.768], [7.929, 9.503, 21.784], [2.779, 0.752, 18.312], [2.353, 4.252, 23.598], [1.386, 6.996, 18.692], [9.043, 0.753, 22.071], [3.983, 0.727, 19.932], [5.537, 2.443, 19.379], [7.61, 9.539, 17.298], [3.792, 0.753, 22.071], [5.16, 0.757, 23.545], [-0.042, 6.007, 21.59], [7.929, 2.504, 21.782], [5.16, 7.756, 23.547], [0.858, 6.841, 16.782], [-0.043, 9.506, 21.588], [0.682, 6.838, 12.516], [5.779, 10.397, 15.366], [6.458, 6.001, 23.174], [5.208, 9.506, 21.589], [4.189, 7.728, 19.986], [4.148, 5.717, 17.783], [7.603, 4.251, 23.596], [0.198, 2.441, 19.469], [8.285, 5.677, 14.841], [0.463, 9.204, 14.258], [9.731, 10.962, 16.127], [5.474, 2.47, 15.547], [7.662, 10.284, 15.599], [6.505, 4.916, 14.93], [1.597, 2.371, 17.95], [9.471, 2.623, 17.828], [9.736, 8.001, 13.403], [2.818, 0.959, 12.013], [9.236, 8.88, 11.804], [10.072, 0.978, 9.608], [0.796, 9.816, 16.047], [1.627, 5.019, 16.673], [-0.295, 6.474, 14.98], [7.728, 7.09, 15.922], [2.453, 10.795, 15.954], [8.32, 6.699, 13.238], [9.462, 2.505, 15.897], [5.203, 5.789, 16.125], [1.572, 4.631, 14.255], [8.699, 4.272, 16.19], [3.73, 9.56, 13.635], [4.27, 9.78, 17.692], [6.676, 2.822, 17.661]]}, "run_times": ["melt and quench of 2 cells with the learned potential PET-MAD, 64 runs (169 atoms): 2,132 to 3,980 s each on 4 vCPUs (AMD EPYC, Intel Xeon).", "r²SCAN relaxation, 128 runs (169 atoms): 130 to 752 s each on 16 vCPUs (AMD EPYC, Intel Xeon).", "HSE06 single point, 4 runs (169 atoms): 419 to 652 s each on 16 vCPUs (AMD EPYC)."]}